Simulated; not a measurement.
{"title": "Selective deposition: binding and first reactions of CoCp(CO)₂ [dicarbonyl(cyclopentadienyl)cobalt] on amorphous Al₂O₃ with 7.2 OH per nm²", "notation": "A star marks what is bound to the surface. Cp is cyclopentadienyl and CO is carbonyl.", "series": [{"series": "Selective deposition: CoCp(CO)₂ [dicarbonyl(cyclopentadienyl)cobalt] on each surface", "what_changes": "the surface"}, {"series": "Selective deposition: each precursor on amorphous Al₂O₃ with 7.2 OH per nm²", "what_changes": "the precursor"}], "method": {"slab": "The slab was cut from a glass that the learned potential PET-MAD-S 1.6 quenched from the melt, and that r²SCAN+rVV10 relaxed to zero stress. Its lower part is held, and carries three split water molecules. That potential placed the water, and annealed the slab, and r²SCAN+rVV10 then chose among several forms. For this record DFT relaxed all but the 52 held atoms of the slab's 111 (Al₃₆H₁₄O₆₁), in a periodic cell of 10.36 by 10.70 Å at 90° (1.11 nm²) that is 32.5 Å high.", "dft": "Plane-wave PAW DFT in our DFT code, with a cutoff of 540 eV (around which the plane waves fade out), the Γ point alone, Gaussian smearing of 0.01 eV and a dipole correction. Each gas is one molecule in a box, at the same cutoff. Structures were converged on r²SCAN+rVV10's own forces, to 0.03 eV/Å unless a doubt says otherwise, by our optimiser, in which a learned potential only chooses the next point. Each energy is then a single point with a search for lower electronic states, magnetic ones included. The values in HSE06-D3(BJ), optB88-vdW, rev-vdW-DF2 and ωB97M-V are such single points on r²SCAN+rVV10's structures, and not those methods' own minima or saddles.", "search_for_poses": "Poses of the whole molecule were proposed by the learned potential PET-MAD-S 1.6.0 and another learned potential, from 240 starts and by brief heating. DFT relaxed 6 of the lowest. The bound state is the lowest that stayed whole, of those and of the reactions' own starts, and a lower one may exist.", "search_for_reactions": "The sorts of reaction were chosen by rule, from the molecule's groups and the face's sites. Each was searched with the potential PET-MAD (PET-MAD-S 1.6, learned from r²SCAN without spin), with D3(BJ) added, from many docked starts at a few sites of each kind and from the lowest poses, by climbing from half-made bonds and by driving them. A second search with a learned potential proposed further paths. DFT followed the likeliest paths of the likeliest sorts, going by their tops and by how firmly their products are held. A product is its own path's, and a lower one may lie at another site. A saddle has a negative curvature in DFT, and was followed down on both sides. No barrier was searched for between the gas, the bound state and a path's own start. A lower path, or another reaction altogether, may exist.", "warnings": "The optimiser's points go through the program's interface for dynamics, which can warn of a trajectory's energy whenever the search jumps to an unrelated structure. A real change of electronic state at a given structure shows against its single point, and is then listed as a doubt.", "states": "All of these are r²SCAN+rVV10's, unless a key names another method. An atom's number is its place in the cell, and a bonded neighbour is any atom within about 1.3 times the sum of the covalent radii, which at a saddle can be a mere contact. Energies count from the surface before the step, with any arriving gas far away. An imaginary wavenumber is from DFT's curvature along a direction that the optimiser's model gave, so its size is a lower limit. Atoms' moments are Hirshfeld's. A slab's gap and edges are those of the whole thin slab at its k-points, surface states and underside included, so they aren't the material's own. Where a molecule has no bound empty level, its LUMO is a state of its box. The dipole is the whole cell's, and is positive where its positive end is on top. Lists of vibrations hold the other atoms still, and so can give a smaller imaginary one. Positions are those of the molecule and the atoms that hold it, with the vacuum along +z."}, "known_errors": ["This method's transition states missed our check against measurements: r²SCAN+rVV10 put 18 of 19, mostly of small molecules on silicon and metals, lower against the gas than experiments do, and was off by 0.38 eV on average (76% of their mean size, or 3.7 decades in a rate at 250 °C), and rev-vdW-DF2 by 0.30 eV (59%). A second check judged r²SCAN+rVV10's mean errors by pass marks that we fixed beforehand. Its measurements are mostly of small molecules, and its desorptions mostly of weakly bound ones, near 200 K. The 55 free-energy barriers to desorption from metals were 22% off, mostly too high, which passes, but is no better than guessing one value for all (rev-vdW-DF2 was 30% off, mostly too low, and misses). Without Au and Ag r²SCAN+rVV10's error is 32%, which would miss. The 31 on bare oxides and graphite were 18% off, which passes (rev-vdW-DF2 was 29% off, and misses). The 20 prefactors of desorption were 1.5 decades off, mostly too high, which only just passes, but is no better than guessing one value for all. The 16 free-energy barriers to a first reaction on metals were 26% off, mostly too low, which misses (rev-vdW-DF2 was 26% off, mostly too low, and misses). The 14 free-energy barriers to a layer's decomposition on metals were 51% off, mostly too high, which misses, and is no better than guessing one value for all (rev-vdW-DF2 was 50% off, and misses). The worst was four times too high, in a perfect layer that left its fragments no free site, and 3 more layers gave no value. The 10 chances that a precursor reacts at a collision were 4.2 decades off, too high in 8, which misses, and is no better than guessing one value for all (rev-vdW-DF2 was 4.0 decades off, too high in 8, and misses). About half of those references are our estimates from the dose that saturates a face, whereas the calculation is for its best site. The 12 chances that H₂ or CH₄ reacts at a collision with a metal were 1.6 decades off, too high in 12, which passes (rev-vdW-DF2 was 1.0 decades off, too high in 10, and passes). The 43 full layers' densities were 27% off, which misses. On metals the outcome was right for 42 of 43 molecules that react on heating, and 18 of 27 that leave whole, which misses. Another 5 of its slowest cases hadn't ended. No rate was checked for a precursor of Mo, Ru or Hf, on a native oxide, or for any precursor on a layer.", "In r²SCAN+rVV10, 39 bound states moved by 0.02 eV on average (1% of the binding), and by 0.2 eV at most. The tops of 34 fastest reactions moved by 0.11 eV (11% of the barrier): four were lower by 0.1 to 0.5 eV, and three were higher, the worst by 0.8 and 1.2 eV. Once a slower reaction's top fell by 0.5 eV, which made it the fastest. Both searches share their potentials and their rules for sites, so they can miss the same path.", "Four cases with cobalt's spin, three of them on its oxide, were repeated in VASP as r²SCAN+rVV10 single points. Of their 14 energies, 12 agree within 0.03 eV (by 1% of their mean size, on average). The other two are 0.4 and 1.1 eV higher in VASP (32% and 24%), which kept another spin in the first, and probably another electronic state in the second. Two repeats on the metal didn't finish.", "Outside the rates, energies are electronic ones, extrapolated to no smearing, with no zero-point, thermal or entropy terms and no spin–orbit coupling. They hold for this slab and coverage, and the slab's size wasn't varied for this case.", "The face is one ideal slab, without steps, defects or impurities other than any that its description names, and it carries one such molecule in each cell.", "These are calculated steps on ideal slabs, and no forecast of whether or where a film grows, even where the methods agree. A rule that we built on such steps called 22 of 50 published cases of selective deposition rightly (44%), where always saying “no selectivity” gets 25.", "The Al₂O₃ slab isn't in its lowest form. The values here count from the slab as it was prepared, unless they say otherwise."], "doubts": ["This is one patch of 1.1 nm² of one glass, whose sites differ from each other and from other patches'.", "Some of these results are doubtful; see the notes after them."], "binding": {"value": {"quantity": "adsorption energy, which is negative where it binds. With its sign turned it's the barrier to desorption, if none lies in the way of adsorption", "eV": {"r²SCAN+rVV10": -0.93, "HSE06-D3(BJ)": -0.94, "optB88-vdW": -0.97, "rev-vdW-DF2": -0.77, "ωB97M-V": -0.89}, "agreement": "The slab's 5 methods with dispersion agree on the sign, and span 0.20 eV, or 22% of r²SCAN+rVV10's value."}, "relaxed_poses_above_the_lowest_in_r²SCAN+rVV10_eV": "0.00, 0.02, 0.06, 0.06, 0.07, 0.12. These are the relaxations' own energies, before any search for a lower magnetic state.", "held_by": "1 bond between its O and the face's Al", "shortest_distances_Å": {"its O to the face's Al": 2.3}, "states": {"the surface alone": {"bonded_neighbours_Å": {"Al89": "O90 1.82, O81 1.85, O71 1.85, O56 1.88, O78 1.93", "H101": "O100 0.96"}, "bader_charges_e": {"Al89": 2.59, "H101": 0.61}, "gap_eV": {"r²SCAN+rVV10": 4.59, "HSE06-D3(BJ)": 5.68}, "band_edges_from_the_vacuum_eV": {"r²SCAN+rVV10": {"highest_filled": -6.72, "lowest_empty": -2.14}, "HSE06-D3(BJ)": {"highest_filled": -7.6, "lowest_empty": -1.92}}, "dipole_e_Å": -0.24}, "the free molecule": {"bonded_neighbours_Å": {"Co112": "C123 1.71, C125 1.71, C114 2.05, C117 2.06, C116 2.09, C113 2.09, C115 2.09", "O126": "C125 1.15"}, "bader_charges_e": {"Co112": 0.68, "O126": -1.19}, "homo_lumo_gap_eV": {"r²SCAN+rVV10": 3.02, "HSE06-D3(BJ)": 4.43}}, "the bound molecule": {"bonded_neighbours_Å": {"Al89": "O90 1.80, O71 1.86, O81 1.88, O78 1.94, O56 1.97, O126 2.30", "H101": "O100 0.97", "Co112": "C125 1.70, C123 1.72, C114 2.06, C117 2.06, C113 2.09, C116 2.09, C115 2.10", "O126": "C125 1.16, Al89 2.30"}, "bader_charges_e": {"Al89": 2.6, "H101": 0.59, "Co112": 0.66, "O126": -1.26, "sum over the atoms from the gas": 0.02}, "gap_eV": {"r²SCAN+rVV10": 3.1, "HSE06-D3(BJ)": 4.45}, "dipole_e_Å": 0.27}}, "vibrations": {"method": "r²SCAN+rVV10, harmonic, with imaginary wavenumbers written as negative", "moving_atoms": "C7H7CoO5", "zero_point_energy_less_the_reactants_eV": 0.05, "wavenumbers_per_cm": [3891, 3245, 3227, 3223, 3211, 3126, 2440, 2071, 1974, 1471, 1435, 1399, 1381, 1370, 1294, 1136, 1098, 1073, 1038, 1021, 1011, 998, 941, 912, 882, 857, 844, 822, 731, 723, 666, 658, 617, 615, 609, 593, 581, 542, 509, 496, 438, 411, 397, 377, 369, 361, 291, 245, 197, 175, 165, 148, 123, 102, 75, 59, 51, 36, 30, 28]}, "positions_Å": "O56 8.62 5.93 13.54; O71 8.90 6.79 15.95; O78 6.50 7.15 14.84; O81 6.03 4.71 14.91; Al89 7.64 5.63 15.22; O90 8.66 4.16 15.38; O100 7.62 1.62 16.26; H101 6.99 1.95 16.92; Co112 6.10 3.11 18.85; C113 6.16 2.89 20.93; C114 5.79 1.67 20.29; C115 6.87 1.25 19.44; C116 7.88 2.22 19.51; C117 7.43 3.25 20.42; H118 5.56 3.45 21.63; H119 4.85 1.15 20.42; H120 6.88 0.35 18.83; H121 8.80 2.24 18.93; H122 7.98 4.14 20.66; C123 4.61 2.92 18.03; O124 3.59 2.78 17.50; C125 6.57 4.49 17.97; O126 6.88 5.45 17.39"}, "reactions": [{"sort": "exchange of its C₅H₅ with the face's O–H", "equation": "O–H* + CoCp(CO)₂ → O–Co(CO)₂* + CpH", "reacting_bonds": {"where_the_path's_search_began": "at an OH bonded to two Al, with that group's own hydrogen, from a start that also touches an OH bonded to one Al", "bonds_to_form": ["H111–C114", "Co112–O85"], "bonds_to_break": ["O85–H111"], "pairs_that_the_search_drew_together": ["Co112–O109"], "bonds_free_to_break_or_stay": ["Co112–C113", "Co112–C114", "Co112–C115", "Co112–C116", "Co112–C117"]}, "outcome": "Two saddles were found on the path.", "values": [{"quantity": "barrier, from the bound molecule to the highest saddle", "eV": {"r²SCAN+rVV10": 1.55, "HSE06-D3(BJ)": 1.64, "optB88-vdW": 1.31, "rev-vdW-DF2": 1.47, "ωB97M-V": 1.78}, "agreement": "The slab's 5 methods with dispersion span 0.47 eV, or 30% of r²SCAN+rVV10's value."}, {"quantity": "energy of the highest saddle, from the reactants apart", "eV": {"r²SCAN+rVV10": 0.62, "HSE06-D3(BJ)": 0.7, "optB88-vdW": 0.34, "rev-vdW-DF2": 0.7, "ωB97M-V": 0.88}, "agreement": "The slab's 5 methods with dispersion agree on the sign, and span 0.54 eV, or 87% of r²SCAN+rVV10's value."}, {"quantity": "reaction energy with all the products on the surface, from the reactants apart", "eV": {"r²SCAN+rVV10": -0.27, "HSE06-D3(BJ)": -0.08, "optB88-vdW": -0.43, "rev-vdW-DF2": -0.05, "ωB97M-V": -0.13}, "agreement": "The slab's 5 methods with dispersion agree on the sign, and span 0.38 eV, or 141% of r²SCAN+rVV10's value."}, {"quantity": "reaction energy with the by-product in the gas, from the reactants apart", "eV": {"r²SCAN+rVV10": 0.28, "HSE06-D3(BJ)": 0.16, "optB88-vdW": 0.05, "rev-vdW-DF2": 0.29, "ωB97M-V": 0.16}, "agreement": "The slab's 5 methods with dispersion agree on the sign, and span 0.24 eV, or 86% of r²SCAN+rVV10's value."}, {"quantity": "desorption energy of the by-product, which includes the surface's relaxation afterwards, with no barrier searched for", "eV": {"r²SCAN+rVV10": 0.55, "HSE06-D3(BJ)": 0.24, "optB88-vdW": 0.47, "rev-vdW-DF2": 0.34, "ωB97M-V": 0.3}, "agreement": "The slab's 5 methods with dispersion agree on the sign, and span 0.31 eV, or 56% of r²SCAN+rVV10's value."}], "states": [{"state": "the path's start", "is": "a minimum", "energy_eV": -0.78, "lengths_Å": {"H111–C114": 3.89, "Co112–O85": 4.33, "O85–H111": 0.98, "Co112–O109": 4.28, "Co112–C113": 2.05, "Co112–C114": 2.1, "Co112–C115": 2.09, "Co112–C116": 2.09, "Co112–C117": 2.09}, "bonded_neighbours_Å": {"O85": "H111 0.98, Al83 1.89, Al73 1.95", "O109": "H110 0.96, Al73 1.80", "H111": "O85 0.98", "Co112": "C123 1.72, C125 1.72, C113 2.05, C115 2.09, C116 2.09, C117 2.09, C114 2.10", "C113": "H118 1.08, C114 1.43, C117 1.43, Co112 2.05", "C114": "H119 1.08, C115 1.41, C113 1.43, Co112 2.10", "C115": "H120 1.08, C114 1.41, C116 1.44, Co112 2.09", "C116": "H121 1.08, C117 1.41, C115 1.44, Co112 2.09", "C117": "H122 1.08, C116 1.41, C113 1.43, Co112 2.09"}, "bader_charges_e": {"O85": -1.5, "O109": -1.41, "H111": 0.61, "Co112": 0.65, "C113": -0.13, "C114": -0.1, "C115": -0.1, "C116": -0.09, "C117": -0.09, "sum over the atoms from the gas": 0.04}, "gap_eV": {"r²SCAN+rVV10": 3.04, "HSE06-D3(BJ)": 4.13}, "dipole_e_Å": -0.14}, {"state": "saddle 1", "is": "a saddle", "energy_eV": 0.57, "lengths_Å": {"H111–C114": 2.58, "Co112–O85": 3.42, "O85–H111": 0.98, "Co112–O109": 2.34, "Co112–C113": 2.08, "Co112–C114": 2.63, "Co112–C115": 2.89, "Co112–C116": 2.57, "Co112–C117": 2.11}, "angles_deg": {"O85–H111–C114": 151, "Co112–C114–H111": 59, "H111–O85–Co112": 25, "C113–Co112–O85": 97, "C114–Co112–O85": 69, "C115–Co112–O85": 75, "C116–Co112–O85": 102, "C117–Co112–O85": 124}, "imaginary_wavenumber_per_cm": 92, "bonded_neighbours_Å": {"O85": "H111 0.98, Al83 1.92, Al73 1.93", "O109": "H110 0.96, Al73 1.81", "H111": "O85 0.98", "Co112": "C123 1.66, C125 1.74, C113 2.08, C117 2.11", "C113": "H118 1.08, C117 1.44, C114 1.44, Co112 2.08", "C114": "H119 1.08, C115 1.38, C113 1.44", "C115": "H120 1.08, C114 1.38, C116 1.43", "C116": "H121 1.08, C117 1.40, C115 1.43", "C117": "H122 1.08, C116 1.40, C113 1.44, Co112 2.11"}, "bader_charges_e": {"O85": -1.49, "O109": -1.35, "H111": 0.59, "Co112": 0.73, "C113": -0.16, "C114": -0.08, "C115": -0.01, "C116": -0.09, "C117": -0.13}, "gap_eV": {"r²SCAN+rVV10": 2.1, "HSE06-D3(BJ)": 3.41}, "dipole_e_Å": -0.3}, {"state": "intermediate 1", "is": "a minimum", "energy_eV": 0.28, "lengths_Å": {"H111–C114": 2.07, "Co112–O85": 3.21, "O85–H111": 0.99, "Co112–O109": 1.96, "Co112–C113": 2.14, "Co112–C114": 2.96, "Co112–C115": 3.46, "Co112–C116": 3.17, "Co112–C117": 2.37}}, {"state": "saddle 2", "is": "a saddle", "energy_eV": 0.62, "lengths_Å": {"H111–C114": 1.35, "Co112–O85": 3.12, "O85–H111": 1.29, "Co112–O109": 1.92, "Co112–C113": 2.2, "Co112–C114": 3.02, "Co112–C115": 3.55, "Co112–C116": 3.24, "Co112–C117": 2.41}, "angles_deg": {"O85–H111–C114": 176, "Co112–C114–H111": 67, "H111–O85–Co112": 62, "C113–Co112–O85": 76, "C114–Co112–O85": 51, "C115–Co112–O85": 60, "C116–Co112–O85": 82, "C117–Co112–O85": 98}, "imaginary_wavenumber_per_cm": 999, "bonded_neighbours_Å": {"O85": "Al83 1.79, Al73 1.83", "O109": "H110 0.96, Al73 1.89, Co112 1.92", "H111": "C114 1.35", "Co112": "C123 1.69, C125 1.72, C113 2.20, O109 1.92", "C113": "H118 1.08, C117 1.42, C114 1.46, Co112 2.20", "C114": "H119 1.09, H111 1.35, C115 1.43, C113 1.46", "C115": "H120 1.08, C116 1.39, C114 1.43", "C116": "H121 1.08, C115 1.39, C117 1.41", "C117": "H122 1.08, C116 1.41, C113 1.42"}, "bader_charges_e": {"O85": -1.57, "O109": -1.29, "H111": 0.42, "Co112": 0.81, "C113": -0.16, "C114": -0.18, "C115": -0.03, "C116": -0.02, "C117": -0.08}, "gap_eV": {"r²SCAN+rVV10": 2.21, "HSE06-D3(BJ)": 3.52}, "dipole_e_Å": 0.03, "other_bonds_since_the_reactants": "O74–Al83 parted"}, {"state": "the path's end", "is": "a minimum", "energy_eV": -0.27, "lengths_Å": {"H111–C114": 1.09, "Co112–O85": 2.11, "O85–H111": 3.24, "Co112–O109": 1.91, "Co112–C113": 2.1, "Co112–C114": 3.09, "Co112–C115": 3.45, "Co112–C116": 3.04, "Co112–C117": 2.16}, "bonded_neighbours_Å": {"O85": "Al83 1.76, Al73 1.80, Co112 2.11", "O109": "H110 0.96, Al73 1.90, Co112 1.91", "H111": "C114 1.09", "Co112": "C123 1.70, C125 1.77, C113 2.10, C117 2.16, O109 1.91, O85 2.11", "C113": "H118 1.08, C117 1.42, C114 1.50, Co112 2.10", "C114": "H111 1.09, H119 1.10, C115 1.50, C113 1.50", "C115": "H120 1.08, C116 1.35, C114 1.50", "C116": "H121 1.08, C115 1.35, C117 1.45", "C117": "H122 1.08, C113 1.42, C116 1.45, Co112 2.16"}, "bader_charges_e": {"O85": -1.59, "O109": -1.27, "H111": 0.04, "Co112": 0.94, "C113": -0.12, "C114": 0.0, "C115": -0.05, "C116": -0.02, "C117": -0.09}, "gap_eV": {"r²SCAN+rVV10": 2.27, "HSE06-D3(BJ)": 3.82}, "dipole_e_Å": 0.11, "other_bonds_since_the_reactants": "O74–Al83 parted"}, {"state": "the surface after the step", "is": "a minimum", "lengths_Å": {"Co112–O85": 1.91, "Co112–O109": 1.86}, "bonded_neighbours_Å": {"O85": "Al83 1.79, Al73 1.85, Co112 1.91", "O109": "H110 0.96, Co112 1.86, Al73 1.87", "Co112": "C123 1.71, C125 1.71, O109 1.86, O85 1.91"}, "bader_charges_e": {"O85": -1.55, "O109": -1.3, "Co112": 0.9}, "gap_eV": {"r²SCAN+rVV10": 2.7, "HSE06-D3(BJ)": 4.45}, "band_edges_from_the_vacuum_eV": {"r²SCAN+rVV10": {"highest_filled": -5.65, "lowest_empty": -2.95}, "HSE06-D3(BJ)": {"highest_filled": -6.76, "lowest_empty": -2.32}}, "dipole_e_Å": -0.15, "other_bonds_since_the_reactants": "O74–Al83 parted"}, {"state": "the leaving gas", "is": "a molecule of C₅H₆", "lengths_Å": {"H111–C114": 1.1}, "bonded_neighbours_Å": {"H111": "C114 1.10", "C113": "H118 1.08, C117 1.35, C114 1.50", "C114": "H111 1.10, H119 1.10, C115 1.50, C113 1.50", "C115": "H120 1.08, C116 1.35, C114 1.50", "C116": "H121 1.08, C115 1.35, C117 1.46", "C117": "H122 1.08, C113 1.35, C116 1.46"}, "bader_charges_e": {"H111": 0.03, "C113": -0.05, "C114": 0.02, "C115": -0.05, "C116": -0.04, "C117": -0.04}, "homo_lumo_gap_eV": {"r²SCAN+rVV10": 4.15, "HSE06-D3(BJ)": 5.0}}], "vibrations_at_its_top": {"method": "r²SCAN+rVV10, harmonic, with imaginary wavenumbers written as negative", "moving_atoms": "C7H7CoO4", "zero_point_energy_less_the_reactants_eV": -0.12, "wavenumbers_per_cm": [3817, 3210, 3197, 3185, 3168, 3096, 2064, 2004, 1485, 1447, 1413, 1377, 1339, 1284, 1190, 1124, 1096, 1088, 1030, 1014, 1006, 957, 905, 873, 839, 827, 820, 756, 690, 675, 662, 610, 579, 565, 557, 533, 531, 499, 470, 432, 374, 283, 274, 255, 233, 173, 139, 121, 113, 109, 93, 88, 69, 63, 48, 26, -979]}, "positions_Å": {"saddle 2": "Al73 2.83 8.35 14.91; Al83 5.00 10.83 14.24; O85 3.57 10.02 14.94; O109 3.10 8.36 16.78; H110 2.86 7.51 17.16; H111 3.07 10.62 15.97; Co112 4.55 9.12 17.77; C113 3.54 11.05 18.13; C114 2.60 11.31 17.03; C115 1.38 10.68 17.42; C116 1.55 10.00 18.62; C117 2.86 10.24 19.08; H118 4.33 11.74 18.38; H119 2.60 12.29 16.55; H120 0.47 10.72 16.84; H121 0.82 9.38 19.11; H122 3.26 9.91 20.03; C123 5.82 9.88 18.59; O124 6.69 10.40 19.14; C125 5.49 7.68 17.66; O126 6.12 6.73 17.70", "the surface after the step": "Al73 2.82 8.32 14.91; Al83 5.02 10.81 14.27; O85 3.69 9.94 15.10; O109 3.02 8.41 16.77; H110 3.09 7.67 17.38; Co112 3.79 10.08 17.01; C123 4.36 11.68 17.22; O124 4.74 12.73 17.52; C125 3.88 9.93 18.71; O126 3.96 9.80 19.84"}}, {"sort": "loss of its CO to the gas", "equation": "CoCp(CO)₂ → Co(C₅H₅)(CO)* + CO", "reacting_bonds": {"where_the_path's_search_began": "at an OH bonded to one Al", "bonds_to_form": ["Co112–O109"], "bonds_to_break": ["Co112–C123"]}, "outcome": "One saddle was found on the path.", "values": [{"quantity": "barrier, from the bound molecule to the highest saddle", "eV": {"r²SCAN+rVV10": 1.62, "HSE06-D3(BJ)": 1.39, "optB88-vdW": 1.58, "rev-vdW-DF2": 1.66, "ωB97M-V": 1.3}, "agreement": "The slab's 5 methods with dispersion span 0.36 eV, or 22% of r²SCAN+rVV10's value."}, {"quantity": "energy of the highest saddle, from the reactants apart", "eV": {"r²SCAN+rVV10": 0.69, "HSE06-D3(BJ)": 0.45, "optB88-vdW": 0.61, "rev-vdW-DF2": 0.89, "ωB97M-V": 0.4}, "agreement": "The slab's 5 methods with dispersion agree on the sign, and span 0.49 eV, or 71% of r²SCAN+rVV10's value."}, {"quantity": "reaction energy with all the products on the surface, from the reactants apart", "eV": {"r²SCAN+rVV10": 0.49, "HSE06-D3(BJ)": 0.33, "optB88-vdW": 0.34, "rev-vdW-DF2": 0.62, "ωB97M-V": 0.12}, "agreement": "The slab's 5 methods with dispersion agree on the sign, and span 0.50 eV, or 102% of r²SCAN+rVV10's value."}, {"quantity": "reaction energy with the by-product in the gas, from the reactants apart", "eV": {"r²SCAN+rVV10": 0.74, "HSE06-D3(BJ)": 0.56, "optB88-vdW": 0.63, "rev-vdW-DF2": 0.86, "ωB97M-V": 0.27}, "agreement": "The slab's 5 methods with dispersion agree on the sign, and span 0.59 eV, or 80% of r²SCAN+rVV10's value."}, {"quantity": "desorption energy of the by-product, which includes the surface's relaxation afterwards, with no barrier searched for", "eV": {"r²SCAN+rVV10": 0.25, "HSE06-D3(BJ)": 0.22, "optB88-vdW": 0.28, "rev-vdW-DF2": 0.24, "ωB97M-V": 0.15}, "agreement": "The slab's 5 methods with dispersion agree on the sign, and span 0.13 eV, or 52% of r²SCAN+rVV10's value."}], "notes": ["In HSE06-D3(BJ) the atoms' moments differ much from r²SCAN+rVV10's in the saddle.", "In ωB97M-V the atoms' moments differ much from r²SCAN+rVV10's in the saddle."], "states": [{"state": "the saddle", "is": "a saddle", "energy_eV": 0.69, "lengths_Å": {"Co112–O109": 2.06, "Co112–C123": 2.22}, "angles_deg": {"C123–Co112–O109": 81}, "imaginary_wavenumber_per_cm": 149, "bonded_neighbours_Å": {"O109": "H110 0.96, Al73 1.82, Co112 2.06", "Co112": "C125 1.71, C116 2.09, C115 2.11, C117 2.17, C113 2.18, C114 2.18, C123 2.22, O109 2.06", "C123": "O124 1.15, Co112 2.22"}, "bader_charges_e": {"O109": -1.38, "Co112": 0.84, "C123": 0.97}, "moments_muB": {"cell": 0.0, "Co112": 0.17}, "gap_eV": {"r²SCAN+rVV10": 1.23, "HSE06-D3(BJ)": 2.16}, "dipole_e_Å": -0.45}, {"state": "the path's end", "is": "a minimum", "energy_eV": 0.49, "lengths_Å": {"Co112–O109": 1.93, "Co112–C123": 3.15}, "bonded_neighbours_Å": {"O109": "H110 0.96, Al73 1.82, Co112 1.93", "Co112": "C125 1.69, C115 2.02, C116 2.05, C113 2.11, C114 2.11, C117 2.12, O109 1.93", "C123": "O124 1.13"}, "bader_charges_e": {"O109": -1.35, "Co112": 0.72, "C123": 1.14}, "gap_eV": {"r²SCAN+rVV10": 1.94, "HSE06-D3(BJ)": 2.98}, "dipole_e_Å": -0.24}, {"state": "the surface after the step", "is": "a minimum", "lengths_Å": {"Co112–O109": 1.94}, "bonded_neighbours_Å": {"O109": "H110 0.96, Al73 1.83, Co112 1.94", "Co112": "C125 1.68, C115 2.01, C116 2.05, C113 2.11, C114 2.11, C117 2.12, O109 1.94"}, "bader_charges_e": {"O109": -1.34, "Co112": 0.7}, "gap_eV": {"r²SCAN+rVV10": 1.89, "HSE06-D3(BJ)": 2.95}, "band_edges_from_the_vacuum_eV": {"r²SCAN+rVV10": {"highest_filled": -4.12, "lowest_empty": -2.23}, "HSE06-D3(BJ)": {"highest_filled": -4.89, "lowest_empty": -1.94}}, "dipole_e_Å": -0.21}]}, {"sort": "scission of its Co–C₅H₅ bond", "equation": "CoCp(CO)₂ → Co(CO)₂* + C₅H₅*", "reacting_bonds": {"where_the_path's_search_began": "with the molecule's Co brought to an OH bonded to one Al, and its C to an Al atom bonded to four O, across the bond between those", "bonds_to_form": ["Co112–O103", "C113–Al84"], "bonds_to_break": ["Co112–C113", "Co112–C114", "Co112–C115", "Co112–C116", "Co112–C117"], "bonds_free_to_break_or_stay": ["O103–Al84"]}, "outcome": "One saddle was found on the path.", "doubts": ["Some of these results are doubtful; see the notes after them."], "values": [{"quantity": "barrier, from the bound molecule to the highest saddle", "eV": {"r²SCAN+rVV10": 2.23, "HSE06-D3(BJ)": 2.11, "optB88-vdW": 2.24, "rev-vdW-DF2": 2.34, "ωB97M-V": 2.08}, "agreement": "The slab's 5 methods with dispersion span 0.26 eV, or 12% of r²SCAN+rVV10's value."}, {"quantity": "energy of the highest saddle, from the reactants apart", "eV": {"r²SCAN+rVV10": 1.3, "HSE06-D3(BJ)": 1.18, "optB88-vdW": 1.28, "rev-vdW-DF2": 1.57, "ωB97M-V": 1.18}, "agreement": "The slab's 5 methods with dispersion agree on the sign, and span 0.39 eV, or 30% of r²SCAN+rVV10's value."}, {"quantity": "reaction energy with all the products on the surface, from the reactants apart", "eV": {"r²SCAN+rVV10": 1.29, "HSE06-D3(BJ)": 1.13, "optB88-vdW": 1.23, "rev-vdW-DF2": 1.53, "ωB97M-V": 1.14}, "agreement": "The slab's 5 methods with dispersion agree on the sign, and span 0.40 eV, or 31% of r²SCAN+rVV10's value."}], "notes": ["Where two minima follow each other on the path, the saddle between them wasn't located. They can differ in conformation or in bonding."], "states": [{"state": "the saddle", "is": "a saddle", "energy_eV": 1.3, "lengths_Å": {"Co112–O103": 1.96, "C113–Al84": 2.16, "Co112–C113": 3.39, "Co112–C114": 3.84, "Co112–C115": 3.44, "Co112–C116": 2.64, "Co112–C117": 2.61, "O103–Al84": 1.85}, "angles_deg": {"C113–Co112–O103": 56, "C114–Co112–O103": 50, "C115–Co112–O103": 64, "C116–Co112–O103": 85, "C117–Co112–O103": 80, "Al84–O103–Co112": 111, "Co112–C113–Al84": 65, "O103–Al84–C113": 89}, "imaginary_wavenumber_per_cm": 27, "bonded_neighbours_Å": {"Al84": "O87 1.83, O103 1.85, O77 1.86, O100 1.88, C113 2.16", "O103": "H104 0.97, Al84 1.85, Co112 1.96", "Co112": "C123 1.70, C125 1.70, O103 1.96, O106 2.09", "C113": "H118 1.09, C114 1.44, C117 1.45, Al84 2.16", "C114": "H119 1.08, C115 1.38, C113 1.44", "C115": "H120 1.08, C114 1.38, C116 1.43", "C116": "H121 1.08, C117 1.39, C115 1.43", "C117": "H122 1.08, C116 1.39, C113 1.45"}, "bader_charges_e": {"Al84": 2.56, "O103": -1.33, "Co112": 0.88, "C113": -0.42, "C114": -0.08, "C115": -0.06, "C116": -0.07, "C117": -0.13, "sum over the atoms from the gas": -0.18}, "gap_eV": {"r²SCAN+rVV10": 1.74, "HSE06-D3(BJ)": 3.25}, "dipole_e_Å": -0.5, "other_bonds_since_the_reactants": "O69–H108 and O106–Co112 formed, and O79–H108 parted"}, {"state": "the path's end", "is": "a minimum", "energy_eV": 1.29, "lengths_Å": {"Co112–O103": 1.97, "C113–Al84": 2.15, "Co112–C113": 3.64, "Co112–C114": 4.1, "Co112–C115": 3.73, "Co112–C116": 2.96, "Co112–C117": 2.92, "O103–Al84": 1.85}, "bonded_neighbours_Å": {"Al84": "O87 1.84, O103 1.85, O100 1.87, O77 1.88, C113 2.15", "O103": "H104 0.97, Al84 1.85, Co112 1.97", "Co112": "C125 1.70, C123 1.70, O103 1.97, O106 2.00", "C113": "H118 1.09, C114 1.45, C117 1.45, Al84 2.15", "C114": "H119 1.08, C115 1.38, C113 1.45", "C115": "H120 1.08, C114 1.38, C116 1.43", "C116": "H121 1.08, C117 1.39, C115 1.43", "C117": "H122 1.08, C116 1.39, C113 1.45"}, "bader_charges_e": {"Al84": 2.56, "O103": -1.34, "Co112": 0.87, "C113": -0.43, "C114": -0.1, "C115": -0.06, "C116": -0.06, "C117": -0.11, "sum over the atoms from the gas": -0.18}, "gap_eV": {"r²SCAN+rVV10": 2.02, "HSE06-D3(BJ)": 3.16}, "dipole_e_Å": -0.54, "other_bonds_since_the_reactants": "O69–H108 and O106–Co112 formed, and O79–H108 parted"}], "notes_on_the_results": {"doubts": ["Its product is only a shoulder just past the saddle, and no settled form of it was found.", "Co112–C113, Co112–C114 and Co112–C115 parted between the path's start and intermediate 1, where no saddle was located, so the saddles given are those of other parts of the step.", "Intermediate 1 lies 1.76 eV above the path's start. No path up to it was converged, so a higher saddle may lie there.", "By the path's start, O79–H108 parted too. The energies include that.", "By intermediate 1, O69–H108 formed too. The energies include that."]}}], "rates": {"about": "Rates are by transition-state theory, from each named method's energies on r²SCAN+rVV10's structures, with a value for each temperature. The spread is the range of the methods' logarithms. rev-vdW-DF2 and optB88-vdW are close kin, so their agreement shows little. Gases are ideal, with their translation, rigid rotation, symmetry number and spin. Calculated vibrations are r²SCAN+rVV10's harmonic ones, of the whole molecule and of the surface's light atoms that it engages. A small imaginary one counts as real, and any under 50 cm⁻¹ is raised to that. Estimated vibrations come from a rule of ours, which turns a gas's rigid motions into soft vibrations and is fitted to calculated ones, so their prefactors are only typical ones. On 919 calculated states, most of them outside that fit, it misses the free energy's thermal part by 12% on average (about 13-fold in a rate at 280 °C), and by far more with bulky ligands, so it's shifted to match a like calculated state where there is one. Every site is taken to cover 0.2 nm², to match the calculated one, to ignore its neighbours and to trap each molecule that strikes it while it's empty. Desorption follows from that by detailed balance. “At once” marks a constant over kT/h, about 10¹³ s⁻¹, where this theory fails and no spread is given. A reaction's rate is how fast an unreacted site is converted for good, if that were its only reaction. A product can fall back until its by-product leaves, or until a further step uses it up, which is assumed to take a second. Only the time that a site spends unreacted is counted, so a rate can exceed that step's. The rate includes the wait for a molecule, so it can't exceed the collisions, and methods that all reach that limit may still differ on the barrier. Tunnelling, other conformers and a weakly bound molecule's free gliding are left out, so the spread isn't the whole error. These are single steps on an ideal face, and not rates of growth.", "celsius": [150, 250, 350, 450], "gas_pressure_Pa": 10, "log10_collisions_with_a_site_per_second": [4.3, 4.2, 4.2, 4.2], "the_whole_molecule": {"vibrations": "calculated", "entropy_of_adsorption_J_per_mol_K_at_250_C_and_1_bar": -192, "desorption": {"log10_prefactor_per_second_at_250_C": 18.0, "arrhenius_activation_energy_eV_at_250_C": {"r²SCAN+rVV10": 0.81, "rev-vdW-DF2": 0.65, "optB88-vdW": 0.84, "HSE06-D3(BJ)": 0.81, "ωB97M-V": 0.77}, "log10_rate_constant_per_second": {"r²SCAN+rVV10": [8.4, 10.3, 11.5, 12.4], "rev-vdW-DF2": [10.3, 11.8, 12.8, "at once"], "optB88-vdW": [8.0, 9.9, 11.2, 12.1], "HSE06-D3(BJ)": [8.3, 10.2, 11.5, 12.3], "ωB97M-V": [8.8, 10.6, 11.8, 12.6], "spread": [2.3, 1.9, 1.6, null]}}, "log10_share_of_sites_taken_if_it_did_not_react": {"r²SCAN+rVV10": [-4.1, -6.0, -7.3, -8.2], "rev-vdW-DF2": [-6.0, -7.6, -8.6, -9.3], "optB88-vdW": [-3.7, -5.7, -7.0, -8.0], "HSE06-D3(BJ)": [-4.1, -6.0, -7.3, -8.2], "ωB97M-V": [-4.5, -6.4, -7.6, -8.4], "spread": [2.3, 1.9, 1.6, 1.3]}}, "reactions": [{"equation": "O–H* + CoCp(CO)₂ → O–Co(CO)₂* + CpH", "vibrations": "calculated", "over_its_transition_state_from_the_bound_molecule": {"log10_prefactor_per_second_at_250_C": 12.9, "arrhenius_activation_energy_eV_at_250_C": {"r²SCAN+rVV10": 1.39, "rev-vdW-DF2": 1.31, "optB88-vdW": 1.15, "HSE06-D3(BJ)": 1.48, "ωB97M-V": 1.62}, "log10_rate_constant_per_second": {"r²SCAN+rVV10": [-3.7, -0.6, 1.6, 3.2], "rev-vdW-DF2": [-2.8, 0.2, 2.3, 3.7], "optB88-vdW": [-0.9, 1.8, 3.6, 4.9], "HSE06-D3(BJ)": [-4.8, -1.4, 0.9, 2.6], "ωB97M-V": [-6.4, -2.7, -0.2, 1.6], "spread": [5.5, 4.5, 3.8, 3.3]}}, "log10_reverse_rate_constant_per_second": {"r²SCAN+rVV10": [5.0, 6.7, 7.9, 8.8], "rev-vdW-DF2": [6.7, 8.1, 9.1, 9.8], "optB88-vdW": [6.4, 7.9, 8.9, 9.6], "HSE06-D3(BJ)": [6.3, 7.8, 8.8, 9.5], "ωB97M-V": [3.5, 5.5, 6.9, 7.9], "spread": [3.2, 2.6, 2.2, 1.9]}, "desorption_of_its_by_product": "at once", "log10_chance_that_a_colliding_molecule_reacts_before_it_leaves": {"r²SCAN+rVV10": [-12.1, -10.8, -9.9, -9.2], "rev-vdW-DF2": [-13.1, -11.6, -10.5, -9.7], "optB88-vdW": [-8.8, -8.2, -7.7, -7.3], "HSE06-D3(BJ)": [-13.1, -11.6, -10.6, -9.8], "ωB97M-V": [-15.3, -13.3, -12.0, -11.0], "spread": [6.5, 5.1, 4.3, 3.7]}, "log10_rate_per_site_per_second_if_it_were_the_only_reaction": {"r²SCAN+rVV10": [-7.9, -6.6, -5.7, -5.0], "rev-vdW-DF2": [-8.8, -7.3, -6.3, -5.6], "optB88-vdW": [-4.6, -3.9, -3.5, -3.1], "HSE06-D3(BJ)": [-8.8, -7.4, -6.4, -5.6], "ωB97M-V": [-11.0, -9.1, -7.8, -6.9], "spread": [6.4, 5.2, 4.3, 3.8]}}, {"equation": "CoCp(CO)₂ → Co(C₅H₅)(CO)* + CO", "vibrations": "calculated and estimated", "over_its_transition_state_from_the_bound_molecule": {"log10_prefactor_per_second_at_250_C": 13.9, "log10_rate_constant_per_second": {"r²SCAN+rVV10": [-4.8, -1.2, 1.2, 3.0], "rev-vdW-DF2": [-5.3, -1.6, 0.9, 2.7], "optB88-vdW": [-4.3, -0.8, 1.5, 3.3], "HSE06-D3(BJ)": [-2.0, 1.0, 3.1, 4.6], "ωB97M-V": [-0.9, 1.9, 3.8, 5.2], "spread": [4.4, 3.5, 2.9, 2.5]}}, "log10_rate_per_site_per_second_if_it_were_the_only_reaction": {"r²SCAN+rVV10": [-8.9, -7.2, -6.1, -5.2], "rev-vdW-DF2": [-11.3, -9.2, -7.7, -6.7], "optB88-vdW": [-8.0, -6.5, -5.5, -4.7], "HSE06-D3(BJ)": [-6.1, -5.0, -4.2, -3.6], "ωB97M-V": [-5.5, -4.5, -3.8, -3.2], "spread": [5.8, 4.7, 3.9, 3.5]}}, {"equation": "CoCp(CO)₂ → Co(CO)₂* + C₅H₅*", "note": "By r²SCAN+rVV10 at 150 °C its product mostly falls back, so its rate rests on the assumed further step, and would be higher if that is quicker.", "vibrations": "calculated and estimated", "over_its_transition_state_from_the_bound_molecule": {"log10_prefactor_per_second_at_250_C": 12.9, "log10_rate_constant_per_second": {"r²SCAN+rVV10": [-12.4, -7.6, -4.3, -1.9], "rev-vdW-DF2": [-13.8, -8.7, -5.2, -2.7], "optB88-vdW": [-12.6, -7.7, -4.4, -2.0], "HSE06-D3(BJ)": [-11.1, -6.5, -3.4, -1.1], "ωB97M-V": [-10.7, -6.2, -3.1, -0.9], "spread": [3.1, 2.5, 2.1, 1.8]}}, "log10_rate_per_site_per_second_if_it_were_the_only_reaction": {"r²SCAN+rVV10": [-29.0, -26.2, -24.2, -22.8], "rev-vdW-DF2": [-31.9, -28.6, -26.3, -24.6], "optB88-vdW": [-28.4, -25.7, -23.8, -22.5], "HSE06-D3(BJ)": [-27.1, -24.7, -23.0, -21.7], "ωB97M-V": [-27.2, -24.8, -23.1, -21.8], "spread": [4.8, 3.9, 3.3, 2.9]}}]}, "notes_on_the_results": {"doubts": ["One of the face's protons moved to, or well towards, another atom under the bound molecule. The binding includes that, and no barrier to it was searched for."]}, "run_times": ["placing of the adsorbate's starts, by geometry alone: 3 s on 4 vCPUs (Intel Xeon).", "relaxations with a learned potential, and not DFT, 2 runs (126 atoms): 3 to 56 s each on one shared H100.", "anneals by molecular dynamics, and relaxations with a learned potential, and not DFT, 4 runs (115 to 126 atoms): 19 to 98 s each on one shared H100.", "search for poses with the learned potential PET-MAD-S 1.6.0 and D3 (126 atoms): 1,755 s on 16 vCPUs (AMD EPYC).", "r²SCAN+rVV10 relaxation in our DFT code, with the learned potential PET-MAD choosing the steps, 14 runs (111 to 126 atoms): 35 to 209 s each on 16 vCPUs (AMD EPYC, Intel Xeon).", "r²SCAN+rVV10 single point in our DFT code, with a search for lower electronic states, 25 runs (111 to 126 atoms): 40 to 363 s each on 16 vCPUs (AMD EPYC, Intel Xeon).", "r²SCAN+rVV10 relaxation of a molecule in our DFT code, with the learned potential PET-MAD choosing the steps, 3 runs (2 to 15 atoms): 32 to 67 s each on 8 vCPUs (AMD EPYC, Intel Xeon).", "r²SCAN+rVV10 single point of a molecule in our DFT code, with a search for lower electronic states, 3 runs (2 to 15 atoms): 13 to 96 s each on 8 vCPUs (AMD EPYC, Intel Xeon).", "search for the step's paths with the learned potential PET-MAD and D3(BJ), 3 runs (126 atoms): 3,593 to 14,400 s each on 32 vCPUs (AMD EPYC).", "first guesses at the step's saddles with the learned potential PET-MAD and D3(BJ), 3 runs (126 atoms): 358 to 459 s each on 16 vCPUs (Intel Xeon).", "searches for saddles and their ends with a learned potential, and not DFT, 9 runs (126 atoms): 30 to 563 s each on one shared H100.", "turning groups about their bonds, with no energies, 3 runs: 2 to 3 s each on 4 vCPUs (AMD EPYC).", "checks of the proposed structures with the learned potential PET-MAD and D3(BJ), 3 runs (126 atoms): 554 to 2,223 s each on 8 vCPUs (Intel Xeon).", "r²SCAN+rVV10 search for saddles and their ends in our DFT code, with the learned potential PET-MAD choosing the steps, 4 runs (126 atoms): 710 to 3,692 s each on 32 vCPUs (AMD EPYC, Intel Xeon).", "rev-vdW-DF2 single point of a molecule in our DFT code, with a search for lower electronic states, 3 runs (2 to 15 atoms): 13 to 25 s each on 8 vCPUs (AMD EPYC).", "optB88-vdW single point of a molecule in our DFT code, with a search for lower electronic states, 3 runs (2 to 15 atoms): 13 to 26 s each on 8 vCPUs (AMD EPYC).", "HSE06-D3(BJ) single point of a molecule in our DFT code, with a search for lower electronic states (15 atoms): 11 s on one H100.", "ωB97M-V single point of a molecule in our DFT code, with a search for lower electronic states (15 atoms): 23 s on one H100.", "HSE06-D3(BJ) single point of a molecule in our DFT code, with a search for lower electronic states, 2 runs (2 to 11 atoms): 12 to 31 s each on 8 vCPUs (AMD EPYC).", "ωB97M-V single point of a molecule in our DFT code, with a search for lower electronic states, 2 runs (2 to 11 atoms): 30 to 82 s each on 8 vCPUs (AMD EPYC).", "rev-vdW-DF2 single point in our DFT code, with a search for lower electronic states, 2 runs (111 to 126 atoms): 29 to 100 s each on 16 vCPUs (AMD EPYC, Intel Xeon).", "optB88-vdW single point in our DFT code, with a search for lower electronic states, 2 runs (111 to 126 atoms): 49 to 100 s each on 16 vCPUs (Intel Xeon).", "HSE06-D3(BJ) single point in our DFT code, with a search for lower electronic states (111 atoms): 15 s on one H200.", "ωB97M-V single point in our DFT code, with a search for lower electronic states (111 atoms): 27 s on one H200.", "rev-vdW-DF2 single points on 4 structures in our DFT code, with a search for lower electronic states (126 atoms): 406 s on 16 vCPUs (Intel Xeon).", "optB88-vdW single points on 4 structures in our DFT code, with a search for lower electronic states (126 atoms): 294 s on 16 vCPUs (AMD EPYC).", "HSE06-D3(BJ) single points on 4 structures in our DFT code, with a search for lower electronic states (126 atoms): 1,766 s on 16 vCPUs (AMD EPYC).", "ωB97M-V single points on 4 structures in our DFT code, with a search for lower electronic states (126 atoms): 5,966 s on 16 vCPUs (AMD EPYC).", "r²SCAN+rVV10 search for saddles and their ends in our DFT code, with the learned potential PET-MAD choosing the steps, 2 runs (126 atoms): 1,390 to 4,454 s each on 16 vCPUs (AMD EPYC, Intel Xeon).", "rev-vdW-DF2 single points on 5 structures in our DFT code, with a search for lower electronic states (126 atoms): 230 s on 16 vCPUs (AMD EPYC).", "optB88-vdW single points on 5 structures in our DFT code, with a search for lower electronic states (126 atoms): 785 s on 16 vCPUs (Intel Xeon).", "HSE06-D3(BJ) single points on 5 structures in our DFT code, with a search for lower electronic states (126 atoms): 1,285 s on 16 vCPUs (AMD EPYC).", "ωB97M-V single points on 5 structures in our DFT code, with a search for lower electronic states (126 atoms): 6,671 s on 16 vCPUs (AMD EPYC).", "rev-vdW-DF2 single points on 3 structures in our DFT code, with a search for lower electronic states (126 atoms): 136 s on 16 vCPUs (AMD EPYC).", "optB88-vdW single points on 3 structures in our DFT code, with a search for lower electronic states (126 atoms): 655 s on 16 vCPUs (Intel Xeon).", "HSE06-D3(BJ) single points on 3 structures in our DFT code, with a search for lower electronic states (126 atoms): 1,557 s on 16 vCPUs (AMD EPYC).", "ωB97M-V single points on 3 structures in our DFT code, with a search for lower electronic states (126 atoms): 5,269 s on 16 vCPUs (AMD EPYC).", "r²SCAN+rVV10 force constants by finite differences in our DFT code, 19 runs (111 to 126 atoms): 198 to 2,500 s each on 16 vCPUs (AMD EPYC, Intel Xeon).", "r²SCAN+rVV10 force constants by finite differences in our DFT code, 2 runs (11 to 15 atoms): 485 to 654 s each on 8 vCPUs (AMD EPYC, Intel Xeon).", "HSE06-D3(BJ) single point in our DFT code, with a search for lower electronic states (126 atoms): 725 s on 16 vCPUs (Intel Xeon).", "ωB97M-V single point in our DFT code, with a search for lower electronic states (126 atoms): 2,927 s on 16 vCPUs (Intel Xeon)."]}